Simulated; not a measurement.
{"formula": "RbLi2CeI6", "space_group": "R3", "property": "orbital make-up of the electronic states", "method": {"name": "r²SCAN+U (U = 1 eV on Ce), with Löwdin's projections of the states", "program": "dft", "known_error": "We haven't tested it with a U on an f shell, and without a U another choice of orbitals often changes a share by 10 to 60% of itself, and typically moves a centre by 0.1 eV, or by 0.3 for an early metal's d and 0.7 for a metal's p."}, "notes": ["The DFT code projects the states on free atoms' orbitals, made orthogonal by Löwdin's method, and our own script averages over energy, so counts and shares are approximate.", "A shell's centre is the mean energy of the middle 80% of its filled states, over all its element's atoms, and its marks are the means around their 10% and 90% points. Its count includes its share of the bonds, so a formally empty shell has one too.", "Energies are from the valence-band top, and states are counted down to −12 eV, or −17 for Rb 4p, Ce 5d and I 5p. A shell may have gaps between its marks, so its centre is a mean and needn't be a level. Weight in a distant band can pull a mark far out, and the centre too.", "The U lowers the filled states of the shell that it acts on and raises the empty ones, so these figures depend on its size.", "The shares of the highest filled and the lowest empty state are means over any states that are degenerate with them. Those within 0.3 eV can differ, since a flatter band nearby can outweigh that state.", "The rest of the states lies in shells that aren't named, such as most elements' outer s, or in no orbital, as between the atoms. Most metals' empty p shells aren't projected on, so their neighbours' counts and shares take in part of that weight.", "The d shell of Ce is wide enough to take in part of the neighbours' states, so its weight in the filled states can be too high.", "These states are calculated without spin–orbit coupling, which would split Ce 4f, I 5p and Rb 4p.", "The remaining notes are on the crystal's structure and ground state.", "In our tests on UO₂, CeO₂ and CeF₃, the gap in r²SCAN+U was about 1 to 3 eV too narrow (against the measured gaps in Chen and Kaltsoyannis, J. Phys. Chem. C 126, 11426, 2022; Lukens et al., Chemical Science, 2023; and Itoh et al., Journal of Luminescence, 2009).", "r²SCAN+U can choose the wrong magnetic order, or give one to a crystal that really has none."], "caution": "The crystal's structure or ground state is in some doubt; see the notes after the results.", "structure": {"cell": {"a": 8.026, "c": 21.666}, "sites": [["Rb", "3a", 0, 0, 0], ["Li", "3a", 0, 0, 0.2073], ["Li", "3a", 0, 0, 0.7159], ["Ce", "3a", 0, 0, 0.5229], ["I", "9b", 0.0043, 0.6489, 0.4562], ["I", "9b", 0.0889, 0.3368, 0.2853]], "relaxed_in": "r²SCAN+U (U = 1 eV on Ce)", "starting_structure": "a calculated one from the Alexandria database"}, "values": {"filled_shells": {"Rb 4p": {"electrons_per_atom": 6.0, "centre_eV": -10.06, "lower_mark_eV": -10.2, "upper_mark_eV": -10.0}, "Ce 5d": {"electrons_per_atom": 1.7, "centre_eV": null, "lower_mark_eV": null, "upper_mark_eV": -1.0}, "Ce 4f": {"electrons_per_atom": 1.2, "centre_eV": -0.07, "lower_mark_eV": -0.9, "upper_mark_eV": 0.0}, "I 5p": {"electrons_per_atom": 5.5, "centre_eV": -1.41, "lower_mark_eV": -2.4, "upper_mark_eV": -0.6}}, "shares_within_0.3_eV_of_the_valence_band_top_percent": {"Ce 4f": 99, "I 5p": 1}, "shares_within_0.3_eV_of_the_conduction_band_bottom_percent": {"Ce 4f": 96, "I 5p": 3, "the rest": 1}, "shares_of_the_highest_filled_state_percent": {"Ce 4f": 98, "I 5p": 2}, "shares_of_the_lowest_empty_state_percent": {"Ce 4f": 97, "I 5p": 2, "the rest": 1}, "other_spins_edge_below_the_valence_band_top_eV": 0.42, "other_spins_edge_above_the_conduction_band_bottom_eV": 0.88, "top_and_bottom_have_opposite_spins": false}, "ground_state": {"method": "r²SCAN+U", "program": "dft", "energy_above_hull_meV_per_atom": 50, "magnetic_order": "ferromagnetic", "kind_of_order_is_decided_in_this_method": false}, "notes_on_the_results": {"notes": ["Part of Ce 5d lies far down, among the s bands, which pull its lower mark down to −9.9 eV, and can pull its centre too, which comes out at −2.54 eV, so neither is given as a value.", "The highest energy at which Rb 4p holds most of the states is −10.02 eV, and the next band begins 7.00 eV above that.", "The remaining notes are on the crystal's structure and ground state.", "The competing phase LiI in space group P6_3mc has its ions in tetrahedra, and isn't the usual form, which is rock salt.", "The magnetic order is undecided, since the lowest states are too close to rank with confidence. The spins lie 8.0 Å or more apart and hardly couple, so they would be paramagnetic at all but the lowest temperatures.", "The electrons with a U may settle in several states, and this is the lowest that a search found in this cell."]}, "run_times": {"this_property": ["r²SCAN+U single point with density of states (10 atoms, 4×4×4 k-mesh, 9×9×9 k-mesh for the density of states, spin-polarised): 2.6 min on 16 vCPUs (Intel Xeon)."]}}